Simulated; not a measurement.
{"formula": "ScCrB4", "space_group": "Pbam", "property": "altermagnetism and spin splitting", "method": {"name": "r²SCAN", "program": "dft", "known_error": "Its classing of a given order agreed with a second analysis for all 137 antiferromagnets in our tests, so it is as sure as the calculated order and structure."}, "notes": ["In the calculated order, spins are opposed in all of the Cr–Cr pairs at 2.40 Å and in none at 3.31 Å. The real crystal's pattern can be another.", "The remaining notes are on the crystal's structure and ground state.", "r²SCAN can give a metal moments that are too large, or that the real one lacks, and can choose the wrong order."], "structure": {"cell": {"a": 5.806, "b": 11.205, "c": 3.312}, "sites": [["Sc", "4g", 0.1259, 0.1507, 0], ["Cr", "4g", 0.1289, 0.4166, 0], ["B", "4h", 0.0217, 0.6944, 0.5], ["B", "4h", 0.1158, 0.5487, 0.5], ["B", "4h", 0.1334, 0.9682, 0.5], ["B", "4h", 0.2111, 0.8141, 0.5]], "relaxed_in": "r²SCAN", "starting_structure": "a calculated one from the Open Quantum Materials Database"}, "values": {"is_altermagnet": false, "largest_spin_moment_within_a_sphere_μB": 1.43, "best_other_order_less_best_altermagnet_meV_per_magnetic_atom": -155}, "ground_state": {"method": "r²SCAN", "program": "dft", "energy_above_hull_meV_per_atom": 0, "magnetic_order": "antiferromagnetic"}, "notes_on_the_results": {"notes": ["It isn't an altermagnet, since an inversion takes one spin's atoms to the other's, which makes the two spins' bands the same at every k-point. Of the orders that were searched, the best altermagnet lies 155 meV per Cr higher. That compares the best order of each sort on the structure and k-points of the search's rougher runs, and so leaves out what each gains by relaxing."]}}